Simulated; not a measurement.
{"formula": "K4Au2SbAs", "space_group": "Amm2", "property": "Mössbauer parameters", "of": {"nucleus": "197Au"}, "method": {"name": "r²SCAN+rVV10", "program": "dft", "known_error": "Those of linear gold(I) were 11 to 38% too small, and those of square-planar gold(III) up to 1.9 mm/s off, most of all where the measured one is near zero."}, "notes": ["Spin–orbit coupling is left out, which can move the gradients at and beside Au and Sb. In our tests it moved some heavy elements' by next to nothing, and Bi's in Bi₂Se₃ by over half.", "The line was fitted to shifts from −1.47 to +2.45 mm/s, so one outside that range may be further off.", "The remaining notes are on the crystal's structure and ground state.", "The gap in r²SCAN+rVV10 is typically 20 to 30% too narrow, by our tests.", "With spin–orbit coupling a gap in r²SCAN+rVV10 is usually too narrow, so it needn't be nearer the real one than the gap without."], "structure": {"cell": {"a": 6.347, "b": 10.125, "c": 7.686}, "sites": [["K", "4d", 0, 0.1658, 0], ["K", "4e", 0.5, 0.1763, 0.3188], ["Au", "4c", 0.2638, 0, 0.6749], ["Sb", "2a", 0, 0, 0.4071], ["As", "2b", 0.5, 0, 0.9358]], "relaxed_in": "r²SCAN+rVV10", "starting_structure": "a calculated one from the Open Quantum Materials Database"}, "values": {"sites": {"Au": {"isomer_shift_mm_per_s": null, "quadrupole_splitting_mm_per_s": -5.24, "Vzz_1e21_V_per_m2": -49.4, "asymmetry": 0.1, "Vzz_axis": "along its bonds to As and Sb"}}}, "ground_state": {"method": "r²SCAN+rVV10", "program": "dft", "energy_above_hull_meV_per_atom": 3, "magnetic_order": "none"}, "notes_on_the_results": {"notes": ["The parameters are for atoms at rest. Velocities are for the γ ray of 77.3 keV. The splitting has the sign of eQVzz, for the ground level's tabulated quadrupole moment Q of +547 mb (Stone, IAEA, INDC(NDS)-0833, 2021).", "At Au the isomer shift comes out as +3.48 mm/s.", "By Löwdin's projections in the DFT code, Au's d orbitals hold 9.77 electrons, and dxy + dx²−y² − (dxz + dyz)/2 − dz² is +0.16, with z along the axis of Vzz. These counts move charge from anions to cations, so they compare only between sites with like neighbours, and to about 0.03 electron. A positive imbalance makes Vzz more positive, but uneven p orbitals, which aren't counted, often outweigh it.", "The isomer shift is against a source in Pt, from the density at the nucleus by a straight line that is fitted to the measured shifts of 12 sites. It misses those by nearly a fifth of their range, so the shift isn't given as a value."]}, "run_times": {"this_property": ["r²SCAN+rVV10 single point with electric field gradients (8 atoms, 150 k-points): 42 s on 4 vCPUs (Intel Xeon).", "r²SCAN+rVV10 single point (8 atoms, 150 k-points): 46 s on 4 vCPUs (Intel Xeon).", "Together these used 5.9 vCPU-minutes."]}}